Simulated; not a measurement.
{"formula": "K2La6OsI12", "space_group": "P2_1/c", "property": "electric field gradients and quadrupole couplings", "method": {"name": "r²SCAN+rVV10", "program": "dft", "known_error": "In our tests on 74 crystals, none a known magnet or with a U, 83 quadrupole couplings lay typically 10% from the measured ones, but small ones can be far off, and in four salts with nearly degenerate d orbitals Fe's Mössbauer splittings were mostly 1.6 to 3 times too large."}, "notes": ["The gradients are for atoms at rest. Vzz is the tensor's principal value of largest size. A coupling is the size of eQVzz/h, for the isotope's tabulated quadrupole moment Q (Stone, IAEA, INDC(NDS)-0833, 2021). A site's number counts its element's sites in the structure's order. The gradients are calculated with harder PAW data than usual, which can change the gradients at elements other than Os by about a tenth.", "Spin–orbit coupling is left out, which can move the gradients at and beside Os and I. In our tests it moved some heavy elements' by next to nothing, and Bi's in Bi₂Se₃ by over half.", "The gradients are those of the magnetic state, whose order, uneven filling of the orbitals or slight distortion can give a site a gradient or an asymmetry that the structure's symmetry forbids. Where it makes a site's atoms differ, the largest is given. An NQR line leaves out the hyperfine field of that order, which would split it.", "The remaining notes are on the crystal's structure and ground state.", "r²SCAN+rVV10 can choose the wrong magnetic order, or give one to a crystal that really has none."], "caution": "Some of these results are doubtful; see the notes after them.", "structure": {"cell": {"a": 9.917, "b": 19.257, "c": 9.916, "beta": 108.35}, "sites": [["K", "4e", 0.4075, 0.1882, 0.5929], ["La", "4e", 0.0057, 0.0442, 0.735], ["La", "4e", 0.0222, 0.1476, 0.0988], ["La", "4e", 0.2949, 0.5137, 0.594], ["Os", "2a", 0, 0, 0], ["I", "4e", 0.0241, 0.106, 0.4196], ["I", "4e", 0.0953, 0.2059, 0.8167], ["I", "4e", 0.314, 0.6811, 0.5168], ["I", "4e", 0.327, 0.5698, 0.9096], ["I", "4e", 0.3476, 0.0295, 0.7934], ["I", "4e", 0.3683, 0.1448, 0.2253]], "relaxed_in": "r²SCAN+rVV10", "starting_structure": "a calculated one from the Materials Project"}, "values": {"sites": {"K": {"Vzz_1e21_V_per_m2": -0.92, "asymmetry": 0.59, "isotope": "39K", "quadrupole_coupling_size_MHz": 1.35, "highest_NQR_line_MHz": 0.712}, "La1": {"Vzz_1e21_V_per_m2": 1.58, "asymmetry": 0.29, "isotope": "139La", "quadrupole_coupling_size_MHz": 7.89, "highest_NQR_line_MHz": 1.68}, "La2": {"Vzz_1e21_V_per_m2": 6.25, "asymmetry": 0.7, "isotope": "139La", "quadrupole_coupling_size_MHz": 31.1, "highest_NQR_line_MHz": 6.32}, "La3": {"Vzz_1e21_V_per_m2": -1.91, "asymmetry": 0.11, "isotope": "139La", "quadrupole_coupling_size_MHz": 9.52, "highest_NQR_line_MHz": 2.04}, "I1": {"Vzz_1e21_V_per_m2": 11.3, "asymmetry": 0.85, "isotope": "127I", "quadrupole_coupling_size_MHz": 188, "highest_NQR_line_MHz": 50.9}, "I2": {"Vzz_1e21_V_per_m2": 11.7, "asymmetry": 0.74, "isotope": "127I", "quadrupole_coupling_size_MHz": 195, "highest_NQR_line_MHz": 53.8}, "I3": {"Vzz_1e21_V_per_m2": -9.43, "asymmetry": 0.69, "isotope": "127I", "quadrupole_coupling_size_MHz": 157, "highest_NQR_line_MHz": 43.7}, "I4": {"Vzz_1e21_V_per_m2": -7.36, "asymmetry": 0.71, "isotope": "127I", "quadrupole_coupling_size_MHz": 123, "highest_NQR_line_MHz": 34.0}, "I5": {"Vzz_1e21_V_per_m2": -13.3, "asymmetry": 0.61, "isotope": "127I", "quadrupole_coupling_size_MHz": 222, "highest_NQR_line_MHz": 62.6}, "I6": {"Vzz_1e21_V_per_m2": 7.03, "asymmetry": 0.9, "isotope": "127I", "quadrupole_coupling_size_MHz": 117, "highest_NQR_line_MHz": 31.4}}}, "ground_state": {"method": "r²SCAN+rVV10", "program": "dft", "energy_above_hull_meV_per_atom": 7, "magnetic_order": "ferromagnetic", "kind_of_order_is_decided_in_this_method": false}, "notes_on_the_results": {"notes": ["Among the atoms of Os, Vzz lies along 2 different directions.", "By Löwdin's projections, Os's d orbitals hold 6.98 electrons, and dxy + dx²−y² − (dxz + dyz)/2 − dz² is +0.01, with z along the axis of Vzz. These counts move charge from anions to cations, so they compare only between sites with like neighbours, and to about 0.03 electron. A positive imbalance makes Vzz more positive, but uneven p orbitals, which aren't counted, often outweigh it.", "Where the asymmetry is near 1, Vzz's sign and axis say little.", "The remaining notes are on the crystal's structure and ground state.", "The magnetic order is undecided, since a rougher run with opposed spins, which are slight within the atomic spheres, ended near or below parallel spins and wasn't followed up.", "The ground state's band edges weren't searched for again with spin–orbit coupling, so its gap with that may be too wide.", "In r²SCAN+rVV10, a gap as narrow as this crystal's is often half the real one, or less."]}, "run_times": {"this_property": ["r²SCAN+rVV10 single point with electric field gradients (42 atoms, 24 k-points, spin-polarised, 800 eV cutoff): 13 min on 32 vCPUs (Intel Xeon).", "r²SCAN+rVV10 single point (42 atoms, 24 k-points, spin-polarised): 11 min on 16 vCPUs (Intel Xeon).", "Together these used 9.9 vCPU-hours."]}}